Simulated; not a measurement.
{"formula": "BaCu2F6", "space_group": "P2_1/m", "property": "effective masses", "method": {"name": "r²SCAN without spin–orbit coupling or phonons, as the bare bands' conductivity masses, averaged over each edge's carriers at 300 K", "program": "The DFT code and BoltzTraP2 26.3.1", "known_error": "We have no test on magnets or on bands as narrow as its electrons' and holes', whose masses depend strongly on the functional, and whose real carriers often hop as small polarons."}, "notes": ["A carrier's mass is the harmonic mean over directions.", "The distance to the next band is the least at one k-point, among the states within 0.1 eV of the edge.", "The moments are held in their order, which a real crystal may have lost at 300 K. Another order, even of nearly the same energy, can halve or double a heavy mass.", "Values are capped at 50 mₑ. A heavier mass is only rough, and the interpolation's noise can make it far too light.", "The remaining notes are on the crystal's structure and ground state.", "r²SCAN can choose the wrong magnetic order, or give one to a crystal that really has none."], "caution": "Some of these results are doubtful; see the notes after them.", "structure": {"cell": {"a": 5.039, "b": 9.261, "c": 5.668, "beta": 90.7}, "sites": [["Ba", "2e", 0.1422, 0.25, 0.0284], ["Cu", "4f", 0.2625, 0.5796, 0.4347], ["F", "2e", 0.6191, 0.25, 0.8364], ["F", "2e", 0.9154, 0.25, 0.4533], ["F", "4f", 0.0286, 0.0239, 0.7554], ["F", "4f", 0.4443, 0.0955, 0.3481]], "relaxed_in": "r²SCAN", "starting_structure": "a calculated one from the Alexandria database"}, "values": {"electron_mass_mₑ": 31, "electron_masses_by_direction_mₑ": {"along b": 11, "at 20° from the normal to the ab plane": "over 50", "at 20° from a": "over 50"}, "electron_density_of_states_mass_mₑ": 20, "effective_density_of_conduction_states_at_300_K_per_cm3": 2.2e+21, "distance_to_the_next_conduction_band_of_its_spin_eV": 0.0, "hole_mass_mₑ": "over 50", "hole_masses_by_direction_mₑ": {"along b": 30, "along c": "over 50", "along a": "over 50"}, "hole_density_of_states_mass_mₑ": 23, "effective_density_of_valence_states_at_300_K_per_cm3": 2.8e+21, "distance_to_the_next_valence_band_of_its_spin_eV": 0.0}, "ground_state": {"method": "r²SCAN", "program": "dft", "energy_above_hull_meV_per_atom": 30, "magnetic_order": "antiferromagnetic"}, "notes_on_the_results": {"notes": ["Electrons: 11.1 mₑ along b, 240 at 20° from the normal to the ab plane and 530 at 20° from a, with a harmonic mean of 31.2. Their density-of-states mass, with all bands and valleys, is 19.8 mₑ. At the edge's own wavevector, the next band of its spin lies 0.03 eV higher. Among the states within 0.1 eV of the edge, that vertical distance falls to zero.", "Holes: 29.8 mₑ along b, 170 along c and over 7200 along a, with a harmonic mean of 76. Their density-of-states mass, with all bands and valleys, is 23.3 mₑ. At the edge's own wavevector, the next band of its spin lies 0.06 eV lower. Among the states within 0.1 eV of the edge, that vertical distance falls to zero.", "The gap of these bands, 1.46 eV, is well under HSE06's, 4.76, but HSE06 can overstate the gaps of such compounds, so either may be the nearer.", "The magnetic cell is twice as large as the crystal's primitive cell. That folds the bands, so the next band can be the same one, brought from another wavevector.", "A check of the slopes at some points suggests that the interpolation makes the holes about 8% too heavy.", "The remaining notes are on the crystal's structure and ground state.", "The crystal's relaxation began in space group P-31m with 9 atoms in the primitive cell, and didn't keep that symmetry.", "Without a U, the gap in r²SCAN of a compound with moments on an open d shell can be several times too narrow."]}, "run_times": {"this_property": ["r²SCAN single point with band energies, 7 runs (36 atoms, 84 k-points, spin-polarised): from 33 s (bands at 1 k-point) to 2.5 min (bands at 160 k-points) on 16 vCPUs (AMD EPYC), summing to 12 min.", "BoltzTraP2, band interpolation and Boltzmann transport (36 atoms, 16 bands, 150 irreducible k-points): 5 s on 4 vCPUs (AMD EPYC).", "Together these used 3.2 vCPU-hours."]}}